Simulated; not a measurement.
{"formula": "Mg2HgZnS4", "space_group": "I-42m", "property": "self-trapping of a carrier as a small polaron", "of": {"carrier": "electron"}, "method": {"name": "r²SCAN supercell at one k-point, searched from several distortions in PBEsol, with the carrier's self-interaction avoided by taking its energy from an orbital of the distorted, neutral cell and its forces from a run with a twentieth of it, and corrected for the cell's size", "program": "VASP 6.6.1, with our DFT code for the permittivities, and pydefect 0.10.1 for the correction", "known_error": "In 34 cases in oxides and halides, of which only three were free holes, it agreed with measurement on whether a carrier traps itself."}, "notes": ["The supercell has 48 atoms, and its images lie 10.6 Å apart. In that cell, at one mean-value k-point, away from Γ, VASP relaxed one starting distortion with PBEsol, and then with r²SCAN the lowest that stayed localised. In r²SCAN, at that k-point, the undistorted cell's lowest empty orbital is 55% on S, 35% on Hg and 8% on Zn, counting only what lies within spheres about the atoms, which would miss much of it if it is s-like. The electron's level is the energy of the lowest empty orbital of the distorted, neutral cell.", "A starting distortion around a single atom was calculated for Hg, and for no other element.", "The values leave out spin–orbit coupling.", "The remaining notes are on the crystal's structure and ground state.", "The gap in r²SCAN is typically 20 to 30% too narrow, by our tests."], "structure": {"cell": {"a": 5.691, "c": 11.155}, "sites": [["Mg", "4d", 0, 0.5, 0.25], ["Hg", "2a", 0, 0, 0], ["Zn", "2b", 0, 0, 0.5], ["S", "8i", 0.2326, 0.2326, 0.374]], "relaxed_in": "r²SCAN", "starting_structure": "a calculated one from the Alexandria database"}, "values": {"trapping_energy_eV": 0.0}, "ground_state": {"method": "r²SCAN", "program": "our DFT code", "energy_above_hull_meV_per_atom": 29, "magnetic_order": "none"}, "notes_on_the_results": {"notes": ["A localised electron is only metastable, and costs 0.43 eV more than a free one at the conduction-band bottom. So the trapping energy is given as 0. Its level lies 0.23 eV below that edge, and the distortion costs 0.66 eV.", "42% of its orbital is on one Hg, with 45% in all on four S nearby. The Hg's 4 bonds to S, of 2.58 Å, lengthen by between 0.17 and 0.20 Å.", "These energies already include pydefect's correction for the cell's small size, mostly for the ions' polarisation beyond it. It lowers the electron's energy by 0.15 eV and deepens its level by 0.31 eV, but those parts depend on the supercell, and only the totals belong to the crystal. The correction uses a high-frequency permittivity of 4.8 to 5.2 by axis, and a static permittivity of 9.2 to 9.3 by axis."]}, "run_times": {"this_property": ["Our DFT code, r²SCAN single point (8 atoms, 75 k-points): 4 s on 4 vCPUs (AMD EPYC).", "Our DFT code, r²SCAN DFPT Γ-point phonons, permittivity and Born charges with their ground state (8 atoms, 75 k-points, further k-points of its own for the field's response): 23 s on 16 vCPUs (AMD EPYC).", "pydefect, finite-size charge corrections, 2 runs: 4 s each on 4 vCPUs (AMD EPYC)."]}}